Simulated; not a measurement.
{"formula": "Y6Ge2PSe3", "space_group": "C2/m", "property": "relaxed structure and formation energy", "method": {"name": "r²SCAN", "program": "dft", "known_error": "On compounds other than oxides and halides in our tests, it missed measured formation enthalpies by 0.06 eV per atom and volumes by 1.6% on average. Its competing phases and elements may have used any of our builds. Put on one zero, their energies agreed within 0.13 meV per atom in nine of ten, but about one magnetic run in fifty ended in another state."}, "notes": ["A learned potential took the relaxation's first steps, and DFT finished it. No distortion of lower symmetry was looked for, except any that an order of spins or orbitals brings, so the crystal may be unstable against one.", "The hull is built from a list of measured and predicted phases of these elements, in the same method. Most of those were relaxed by a learned potential and then loosely by DFT, which in a few left the potential's cell as it was.", "In our tests the cohesive energies of 22 transition metals missed by 0.4 eV per atom on average, and a compound carries its elements' errors in proportion.", "The states at the Fermi level are averaged over about 0.1 eV.", "A label such as Y1 counts that element's sites, in the structure's order.", "The formation energy is relative to hcp Y (ferromagnetic in r²SCAN, unlike the real metal; the moments lower that metal by about 40 meV per Y atom), diamond Ge, black P (measured enthalpies usually start from red P or else from white P, which lies higher) and trigonal Se.", "Our list of phases has no other structure of this formula, so none was compared."], "structure": {"cell": {"a": 17.952, "b": 4.1, "c": 8.236, "beta": 103.63}, "sites": [["Y", "4i", 0.1623, 0, 0.091], ["Y", "4i", 0.1696, 0, 0.5751], ["Y", "4i", 0.4958, 0, 0.7607], ["Ge", "4i", 0.334, 0, 0.6686], ["P", "2a", 0, 0, 0], ["Se", "2c", 0, 0, 0.5], ["Se", "4i", 0.3344, 0, 0.166]], "relaxed_in": "r²SCAN", "before_relaxation": {"source": "a calculated one from the Alexandria database", "space_group": "C2/m", "cell": {"a": 17.958, "b": 4.107, "c": 8.253, "beta": 103.61}, "sites": [["Y", "4i", 0.162, 0, 0.0898], ["Y", "4i", 0.1689, 0, 0.5757], ["Y", "4i", 0.4963, 0, 0.7616], ["Ge", "4i", 0.3337, 0, 0.6682], ["P", "2a", 0, 0, 0], ["Se", "2c", 0, 0, 0.5], ["Se", "4i", 0.3342, 0, 0.166]]}}, "values": {"formation_energy_eV_per_atom": -1.78, "energy_above_hull_meV_per_atom": 1, "cohesive_energy_eV_per_atom": 5.4, "band_gap_eV": 0.0, "states_at_fermi_level_per_eV_per_atom": 0.18, "unenhanced_sommerfeld_coefficient_mJ_per_K2_per_mol_of_atoms": 0.41, "density_g_per_cm3": 5.34, "volume_Å3_per_atom": 24.54, "magnetic_order": "none", "dimensions_of_bonding": 3, "is_polar": false, "nearest_neighbours_Å": {"Y–Ge": 2.82, "Y–P": 2.83, "Y–Se": 2.96}, "neighbours": {"Y1": "1 P at 2.83 Å, 2 Ge at 2.84 Å and 3 Se (2 at 2.96 and 1 at 3.00 Å) [YPSe₃, with angles of 87, 88, 90 and 177°]", "Y2": "3 Ge (2 at 2.86 and 1 at 2.87 Å) and 3 Se (1 at 2.96 and 2 at 2.97 Å)", "Y3": "1 Ge at 2.82 Å, 2 P at 2.83 Å and 3 Se (1 at 2.96 and 2 at 2.98 Å)", "Ge": "6 Y at 2.82 to 2.87 Å [octahedron]", "P": "6 Y at 2.83 Å [PY₆ octahedron]", "Se1 and Se2": "6 Y at 2.96 to 3.00 Å [SeY₆ octahedron, angles 87 to 93°]"}, "shortest_distances_of_other_pairs_Å": {"Y–Y": 3.91}, "lowest_mixture_of_other_formulas": [{"formula": "Y4GePSe2", "space_group": "P2/m", "share_of_atoms": 0.667, "formation_energy_eV_per_atom": -1.849, "structure_is_from": "Alexandria"}, {"formula": "Y2GeSe", "space_group": "I4_1/amd", "share_of_atoms": 0.333, "formation_energy_eV_per_atom": -1.643, "structure_is_by_analogy": true}], "energy_above_that_mixture_meV_per_atom": 1}, "notes_on_the_results": {"notes": ["Through its 1 P and 3 Se, Y1 shares edges with 5 Y, and corners with 10 Y (Y–P/Se–Y 87 to 180°). Through its 3 Se, Y2 shares edges with 3 Y, and corners with 9 Y (Y–Se–Y 87 to 180°). Through its 2 P and 3 Se, Y3 shares edges with 8 Y, and corners with 9 Y (Y–P/Se–Y 87 to 180°). That count leaves out Ge.", "The relaxed crystal is itself among the listed phases, one from Alexandria.", "No lower state came from starting with parallel spins."]}, "run_times": {"relaxation_and_ground_state": ["The learned potential PET-MAD, first guess at the structure, which DFT may not use (12 atoms): 12 s on 4 vCPUs (AMD EPYC).", "r²SCAN single point, 2 runs (12 atoms): 10 s (135 k-points, light settings) and 19 s (36 k-points, spin-polarised) on 4 vCPUs (AMD EPYC).", "r²SCAN single point, 3 runs (12 atoms): from 9 s (135 k-points, spin-polarised, light settings) to 12 s (288 k-points) on 16 vCPUs (AMD EPYC), summing to 31 s.", "r²SCAN relaxation (12 atoms, 135 k-points, 5 steps): 19 s on 16 vCPUs (AMD EPYC).", "r²SCAN single point with band energies (12 atoms, 160 k-points, bands at 225 k-points): 9 s on 16 vCPUs (AMD EPYC).", "Together these used 18 vCPU-minutes."]}}